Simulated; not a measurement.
{"formula": "Na3Hg2RhO6", "space_group": "C2/m", "property": "refractive index and optical absorption", "method": {"name": "r²SCAN by independent particles, moved to HSE06's gap, without excitons, local fields, phonons or spin–orbit coupling", "program": "dft", "known_error": "Our tests don't cover a spectrum that fails its checks."}, "notes": ["The remaining notes are on the crystal's structure and ground state.", "The magnetic orders were compared without spin–orbit coupling, which is strong on Rh, and can change which is lowest.", "r²SCAN can choose the wrong magnetic order, or give one to a crystal that really has none."], "caution": "Some of these results are doubtful; see the notes after them.", "structure": {"cell": {"a": 5.926, "b": 9.923, "c": 5.675, "beta": 113.23}, "sites": [["Na", "2a", 0, 0, 0], ["Na", "4g", 0, 0.3319, 0], ["Hg", "4h", 0, 0.1694, 0.5], ["Rh", "2d", 0, 0.5, 0.5], ["O", "4i", 0.2874, 0, 0.6922], ["O", "8j", 0.2076, 0.3571, 0.727]], "relaxed_in": "r²SCAN", "starting_structure": "a calculated one from the Alexandria database"}, "values": {"refractive_index_at_589_nm": null, "onset_of_direct_absorption_at_1_per_μm_eV": null}, "ground_state": {"method": "r²SCAN", "program": "dft", "energy_above_hull_meV_per_atom": 59, "magnetic_order": "antiferromagnetic"}, "notes_on_the_results": {"notes": ["The unshifted direct gap is under 0.15 eV. The dipoles grow as one over that gap, and a shift doesn't shrink them, so the absorption near the edge can be far too high. So none of the figures in these notes is given as a value.", "Optical spectrum by independent particles, in the DFT code with r²SCAN, without excitons, local fields, phonons or spin–orbit coupling. Every transition is moved up by 0.87 eV, which makes the least direct gap 0.94 eV, as in HSE06. The band gap in HSE06 is 0.80 eV, and without phonons nothing is absorbed between the two.", "The transition across r²SCAN's least direct gap is weak: its Kane energy 2|p|²/m is 0.41 eV, as a mean over polarisations. No transition at that point up to 3.0 eV higher has a mean Kane energy of 1 eV. But absorption is strong just above that gap, from transitions at other k-points, so this one doesn't describe the edge, which is given no Kane energy.", "Averaged over polarisations, absorption reaches 1 per μm (10⁴ cm⁻¹) at 0.94 eV, which is 0.14 eV above the band gap of 0.80 eV, and 10 per μm at 0.94 eV. At 589 nm (2.10 eV) it is 42 per μm.", "Some polarisation reaches 1 per μm at 0.94 eV, and at 1.39 eV all of them do, a spread of 0.45 eV. The first polarisation lies along b and the last nearly perpendicular to the ab plane, 90° apart.", "Up to 8 eV, the mean ε₂, smoothed by 0.1 eV, has peaks of 74 at 1.1 eV, 2.2 at 2.7 eV and 7.4 at 6.0 eV.", "With the ions held, the mean permittivity is 23.62 in the static limit, for a long-wave index of 4.86 and a birefringence of 4.094. At 589 nm the mean refractive index is 0.81 (0.37 along b, 0.90 at 4° from a and 2.28 nearly perpendicular to the ab plane), with a birefringence of 1.907. That photon's energy lies above the direct gap, so the index there is the real part of a complex one, and can change fast with the wavelength. The mean index rises by 0.6168 from 656 to 486 nm, for an Abbe number of -0.3, which doesn't count, since the crystal absorbs at or near those wavelengths.", "Sunlight (AM1.5G) offers 54.5 mA/cm² above the band gap of 0.80 eV, of which a film 500 nm thick on a mirror, with no reflection at its front, absorbs 51.5 by direct transitions. With only the radiative loss of a perfect absorber with that gap, the film's efficiency would be 24.5%.", "The shift exceeds the gap that it corrects, so the strength of the absorption near the edge is uncertain. In a magnet one shift for all transitions is crude, and those within an ion's own shell, which colour many such crystals, are missing. If p, d or f levels of Hg form a band edge, spin–orbit coupling mixes them, which can brighten a weak or forbidden transition, though not one that parity forbids, and can shrink the spread between polarisations.", "HSE06 can hold up moments and open a false gap in a compound of a 4d or 5d metal that is really a metal, as many ruthenates and molybdates are.", "The remaining notes are on the crystal's structure and ground state.", "Without a U, the gap in r²SCAN of a compound with moments on an open d shell can be several times too narrow."]}, "run_times": {"this_property": ["HSE06 single point with band energies, 4 runs (24 atoms, 30 k-points, spin-polarised): from 42 s (bands at 13 k-points) to 2.4 min (bands at 9 k-points) on 16 vCPUs, summing to 5.9 min.", "PBEsol+U single point, 6 runs (24 atoms, 12 k-points, spin-polarised): 10 to 20 s each on 4 vCPUs (Intel Xeon), summing to 94 s.", "PBEsol+U search for the lowest filling of the orbitals (24 atoms, 12 k-points, spin-polarised, light settings): 1.8 min on 4 vCPUs (Intel Xeon).", "r²SCAN single point with independent-particle optics (24 atoms, 324 k-points, 198 bands, k·p interpolation between the k-points, spin-polarised): 80 s on 16 vCPUs (AMD EPYC).", "r²SCAN single point with independent-particle optics (24 atoms, 324 k-points, 1 k-point for the optics, 38 empty bands, spin-polarised): 2.3 min on 16 vCPUs (Intel Xeon).", "Together these used 2.7 vCPU-hours."]}}